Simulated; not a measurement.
{"formula": "CaY", "space_group": "R-3m", "property": "magnetic ground state among collinear orders", "method": {"name": "r²SCAN", "program": "dft", "known_error": "On metals with no moment on V to Ni or in an f shell in our tests, it told rightly whether a magnet has a net moment or is an antiferromagnet in 4 of 7, gave moments to 7 of 18 that have no magnetic order, and made weak magnets' moments several times too large. Its competing phases and elements may have used any of our builds. Put on one zero, their energies agreed within 0.13 meV per atom in nine of ten, but about one magnetic run in fifty ended in another state."}, "notes": ["The moments are spins alone, and a site's is that within a sphere whose radius is about 0.4 of its atom's shortest bond.", "r²SCAN can give a metal moments that are too large, or that the real one lacks, and can choose the wrong order."], "caution": "Some of these results are doubtful; see the notes after them.", "structure": {"cell": {"a": 3.743, "c": 37.012}, "sites": [["Ca", "6c", 0, 0, 0.2116], ["Y", "6c", 0, 0, 0.3713]], "relaxed_in": "r²SCAN", "starting_structure": "a calculated one from the Alexandria database"}, "values": {"magnetic_order": "ferromagnetic", "kind_of_order_is_decided_in_this_method": false, "net_moment_μB_per_formula_unit": 0.64, "magnetisation_T": 0.099, "site_moments_μB": {"Y": 0.35}, "spin_polarisation_at_fermi_level_percent": -10, "list_of_orders": [{"order": "parallel spins", "energy_meV_per_magnetic_atom": 0}, {"order": "spins opposed in none of the Y–Y pairs at 3.55 Å, none at 5.15 Å and all at 9.55 Å", "energy_meV_per_magnetic_atom": 2.2}, {"order": "spins opposed in all of the Y–Y pairs at 3.55 Å, all at 5.15 Å and none at 9.55 Å (0.2 μB on Y)", "energy_meV_per_magnetic_atom": 4.3}, {"order": "parallel spins on Y with the smaller Y opposed (0.2 μB on only half of the Y)", "energy_meV_per_magnetic_atom": 12.1}]}, "ground_state": {"method": "r²SCAN", "program": "dft", "energy_above_hull_meV_per_atom": 45}, "notes_on_the_results": {"notes": ["By their coarse meshes of k-points, the list's energies can be several meV off.", "The polarisation is averaged over about 0.1 eV, and is negative since it favours the minority spin.", "The magnetic order is undecided, since the lowest states are too close to rank with confidence. One of them has opposed spins and no net moment, and the values are for another.", "No state is clearly lower than this one, of those found from ten collinear starts. The list's distances and energies, per Y, are from rougher runs with fewer k-points, on the structure relaxed from parallel spins. With the two compared states relaxed and with the full k-points, the best other state lies 0.3 meV per Y lower. That is so slight that parallel spins are shown by convention. The list leaves out further states, from +26 up."]}}